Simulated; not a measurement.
{"formula": "HfTiSi2O8", "space_group": "I-4m2", "property": "band gap", "method": {"name": "HSE06, without phonons or spin–orbit coupling, but for the values that name the coupling", "program": "dft"}, "notes": ["The change that spin–orbit coupling makes to the gap is from HSE06 made self-consistent with it.", "Coordinates of k are in the reciprocal axes of the conventional cell."], "values": {"band_gap_eV": 4.24, "gap_type": "indirect", "valence_top_at": "Γ", "conduction_bottom_at": "zone-boundary point k = (0.5, 0.5, 0)", "least_direct_gap_eV": 4.38, "least_direct_gap_at": "Γ", "band_gap_with_spin_orbit_eV": 4.24, "least_direct_gap_with_spin_orbit_eV": 4.38}, "structure": {"cell": {"a": 6.449, "c": 5.921}, "sites": [["Hf", "2a", 0, 0, 0], ["Ti", "2c", 0, 0.5, 0.25], ["Si", "2b", 0, 0, 0.5], ["Si", "2d", 0, 0.5, 0.75], ["O", "8i", 0.1911, 0, 0.6799], ["O", "8i", 0.3166, 0, 0.0649]], "relaxed_in": "r²SCAN", "starting_structure": "a calculated one from the Alexandria database"}, "ground_state": {"method": "r²SCAN", "program": "dft", "energy_above_hull_meV_per_atom": 79, "band_gap_eV": 2.96, "band_gap_with_spin_orbit_eV": 2.96, "magnetic_order": "none"}, "notes_on_the_results": {"on_the_method": {"known_error": "In our tests on 35 oxides of early transition metals to which it gave over 4 eV, HSE06's gap was always wider than the measured one, mostly an edge of absorption, by 1.0 eV on average."}}, "run_times": {"this_property": ["HSE06 single point with band energies, 2 runs (12 atoms): 8 s (3×3×3 k-mesh, bands at 1 k-point) and 21 s (5×5×5 k-mesh, bands at 6 k-points) on 16 vCPUs (AMD EPYC).", "HSE06+SOC single point with band energies (12 atoms, 3×3×3 k-mesh, bands at 1 k-point): 30 s on 16 vCPUs (AMD EPYC).", "Together these used 16 vCPU-minutes."]}}